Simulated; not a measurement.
{"material": "amorphous Ti₅₄Nb₄₀Hf₆ oxide", "nominal_atomic_percent": {"Hf": 1.88, "Nb": 12.5, "O": 68.75, "Ti": 16.88}, "how_its_cells_were_made": "The learned potential PET-MAD-S 1.6 cooled 6 melts of about 99 atoms (starting temperature 3300 to 4100 K) at 72 to 89 K/ps, with its pressure corrected to DFT's, to 45% of their starting temperature, and then to 300 K in a few ps. VASP, in r²SCAN+rVV10 without spin, then relaxed each glass's atoms and volume at 0 K. Springs kept the hot anions from pairing. So fast a quench leaves more disorder than a real glass has, and the composition may really crystallise or unmix.", "cell": "Number 3 of 6. One cell's values scatter about the glass's.", "atoms_in_the_cell": {"Hf": 2, "Nb": 12, "O": 68, "Ti": 17}, "structure": {"method": "A learned potential's quench, last relaxed in r²SCAN+rVV10 by our DFT code.", "cubic_cell_side_angstrom": 10.772, "positions_angstrom": {"Hf": [[1.8, 4.29, 9.32], [9.61, 8.07, 8.54]], "Nb": [[5.31, 4.66, 3.45], [4.57, 3.87, 0.33], [7.64, 10.53, 9.32], [1.51, 0.54, 9.29], [9.1, 4.52, 3.01], [5.96, 1.1, 1.55], [2.0, 2.33, 4.13], [6.4, 6.97, 10.0], [5.3, 6.84, 6.34], [3.1, 10.23, 2.35], [9.41, 5.74, 0.2], [2.0, 5.36, 2.1]], "O": [[6.77, 3.8, 8.01], [3.21, 1.74, 5.38], [0.39, 4.55, 2.53], [6.59, 8.87, 2.85], [6.85, 5.72, 5.97], [4.83, 0.55, 3.24], [2.42, 6.45, 3.63], [1.1, 0.27, 5.06], [7.38, 6.92, 0.87], [8.81, 4.19, 1.1], [1.04, 4.17, 7.51], [2.72, 6.09, 9.06], [7.37, 1.3, 2.7], [9.11, 1.25, 6.35], [2.79, 3.79, 3.44], [5.72, 5.08, 10.44], [9.04, 3.91, 7.04], [0.75, 7.7, 8.19], [2.67, 9.24, 9.06], [3.04, 0.87, 7.85], [3.69, 9.08, 3.66], [5.96, 8.44, 5.59], [6.64, 0.19, 4.89], [1.09, 9.53, 2.47], [5.33, 2.99, 1.94], [9.48, 9.06, 1.78], [8.32, 5.9, 9.41], [9.4, 6.42, 2.11], [6.09, 6.35, 8.14], [4.63, 8.28, 7.69], [4.66, 10.39, 1.12], [3.19, 0.71, 10.23], [9.09, 6.66, 7.1], [5.05, 3.26, 4.64], [7.14, 0.09, 0.38], [5.48, 1.54, 7.27], [9.49, 10.73, 4.26], [3.74, 3.33, 9.24], [7.11, 2.46, 5.5], [7.16, 4.86, 3.17], [9.15, 2.81, 3.71], [0.46, 8.21, 4.58], [0.81, 0.04, 7.51], [5.33, 10.48, 9.12], [0.7, 6.17, 5.88], [7.5, 8.38, 9.36], [4.93, 6.13, 4.5], [0.65, 10.18, 10.57], [7.89, 1.53, 8.86], [4.28, 5.26, 1.9], [8.82, 8.04, 4.05], [1.41, 6.85, 1.2], [1.04, 2.26, 9.51], [7.2, 10.06, 7.43], [9.4, 10.04, 9.05], [9.69, 8.98, 6.54], [0.12, 4.98, 10.22], [2.34, 8.85, 6.27], [0.56, 3.1, 5.1], [3.33, 6.53, 6.44], [5.43, 2.08, 10.54], [2.19, 1.12, 2.63], [9.48, 5.45, 4.7], [4.92, 7.93, 10.47], [10.14, 7.65, 10.52], [4.4, 10.49, 5.8], [2.59, 4.17, 0.55], [2.7, 9.06, 0.84]], "Ti": [[10.27, 10.68, 6.18], [5.55, 9.6, 4.11], [4.44, 1.62, 8.91], [2.53, 7.59, 8.09], [10.68, 4.39, 6.18], [3.99, 9.54, 10.25], [7.67, 5.31, 7.53], [5.46, 9.87, 7.25], [0.7, 8.65, 0.78], [5.29, 1.57, 5.38], [10.3, 9.34, 3.45], [9.8, 7.21, 5.44], [2.45, 10.68, 6.27], [8.18, 1.36, 4.43], [2.04, 7.22, 5.17], [8.13, 7.91, 2.28], [7.76, 2.49, 7.29]]}}, "density": {"method": "The volume that VASP's r²SCAN+rVV10 gave after the learned potential's quench.", "known_error": "It was 4% from the measured density (root mean square) in 45 oxide glasses and dense films.", "g_per_cm3": 4.48}, "thermal_conductivity": {"method": "Calculated by the harmonic theory of Allen and Feldman, in r²SCAN+rVV10 without spin, by our plane-wave PAW DFT code. That relaxed the cell's atoms again at its volume, to 0.003 eV/Å, and found its force constants by perturbation theory, at 500 eV and Γ. They were interpolated to 4×4×4 wavevectors, with the long-ranged forces of the Born charges. A mode's diffusivity sums its couplings to the others by the heat flux, and we gave that sum's delta function a Gaussian's standard deviation of 1.2 meV, which is four spacings of the lower half of the modes. The modes have Bose–Einstein statistics, and the structure is frozen at every temperature. Anharmonicity, the long free paths of sound waves, any electrons' heat and a film's interfaces are left out.", "known_error": "It usually reads low, and it failed its check on films. For about 55 bulk oxide glasses at room temperature, it gave a median 0.8 of the measured value, and 0.65 to 1.1 for eight in ten. About a quarter of those were measured as diffusivities, which we multiplied by our own heat capacities. For 19 oxide and nitride films the median was 0.8 too, but that range was 0.5 to 1.6, and it predicted the changes between one laboratory's films no better than assuming none. In–Zn and In–Ga–Zn oxides read 0.45 to 0.75, and no oxide of Hf or Zr could be checked. Other temperatures are nearly unchecked, and the cold values can be much lower still, as Si₃N₄'s was at 100 K.", "at_300_k_w_per_m_k": 0.967, "along_x_y_and_z_at_300_k_w_per_m_k": [0.951, 0.964, 0.984], "by_temperature_w_per_m_k": {"100 K": 0.452, "150 K": 0.65, "200 K": 0.792, "250 K": 0.893, "300 K": 0.967, "400 K": 1.06, "500 K": 1.11, "600 K": 1.15}}, "dielectric_response": {"method": "Perturbation theory in r²SCAN+rVV10 by our DFT code, on a shifted 2×2×2 mesh, with the ions' part from the harmonic modes at Γ. One soft mode can dominate that part in a cell.", "known_error": "These weren't themselves checked against measurements. In 356 oxide cells both constants were a median 2% above those of a method in VASP, whose static constant erred by about 25% against measured oxides. That one was 1.6 to 1.8 times too high for five of nine films with much La or Zr, and only 0.4 to 0.6 of the four highest measured constants, those of Nb₂O₅, SrTa₂O₆, LaLuO₃ and a bismuth borate.", "electronic_dielectric_constant": 5.13, "static_dielectric_constant": 28.3, "mean_born_charges_e": {"Hf": 6.11, "Nb": 6.36, "O": -2.63, "Ti": 5.3}}, "run_times": ["r²SCAN+rVV10 relaxation, perturbation theory with a field and Allen–Feldman sums in our DFT code (99 atoms): 573 s on 16 vCPUs (AMD EPYC)."]}